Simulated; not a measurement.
{"material": "amorphous BeO on Ge", "family": "amorphous insulators on silicon, germanium and other cubic channels", "design": {"channel": "Ge", "host": "Be", "guest": null, "share": 0.5, "nitrogen": 0}, "what": "one periodic stack of amorphous BeO and Ge(001), with two interfaces", "formula": "Be93Ge88O109", "method": "A stack is periodic, with two abrupt interfaces on Ge(001), and has no native oxide, interlayer, hydrogen or fixed charge. The insulator has just enough extra anions to take the electrons of the faces' cut bonds. The insulator was melted and quenched between the faces by the learned potential PET-MAD, with every mass set to 25 u, under restraints that keep the channel whole, its back bonds free of anions, the anions apart and the film unpolarised. Then r²SCAN relaxed it for up to about eight steps at one k-point, with the channel's inner planes held, and lined up the two sides by the potentials at their atoms. The insulator's edges are medians over 6 cells of the glass alone, which PET-MAD quenched and r²SCAN relaxed. They are from PBE0 with 1/ε∞ of exact exchange, in one snapshot of PET-MAD's zero-point and 300 K vibrations. The channel's edges are HSE06's at r²SCAN's lattice, with the valence edge raised as spin–orbit coupling raises r²SCAN's. The code is our DFT code, but for the channel's lattice and spin–orbit shift and the glass's ε∞, which are VASP's.", "check_against_measurements": {"summary": "This method failed its check, against internal photoemission from one group on 12 channels and photoemission from seven groups on silicon. Between channels, a change in the insulator's conduction edge over the channel's valence edge was 0.68 eV off (root mean square), where 0.5 was allowed and predicting no change gives 0.70. A change of insulator was 0.69 eV off for electrons, against 0.64, and 0.87 for holes, against 0.92. Without silica, both were about twice as far off as predicting no change. Against internal photoemission, the conduction edges of insulators other than silica lay 0.5 eV too low on silicon, on average, and 0.5 eV too high on germanium. Barriers for holes were 0.7 eV too high on average, and Al₂O₃'s and HfO₂'s on silicon 0.9 to 2.3 eV too high. Nine of the alloy channels weren't compared, SiGe among them. The channel's gap, which the barrier for electrons subtracts, is unchecked, as are the density, the permittivity and the bonds.", "properties": {}}, "caveats": ["The potential feels no long-range field, and it sets where the ions near the interface end up, and so the interface's dipole. Melting eight pairs again in r²SCAN moved their mean barriers by up to 0.7 eV, and the standard errors leave that out.", "A stack has a gap if r²SCAN gives it over 0.3 eV at its one k-point. The others are averaged in, and the mean is unsound if they are the majority.", "By our own rule, a cell is partly crystallised if its cations' strongest Bragg peak is over half a perfect crystal's. Glassy ones have 0.15 to 0.4 of it, and some lie between.", "The hybrid's gaps of these glasses can miss those of real films by about 2 eV either way. Silica's is 9.9 eV against a measured 8.9 (Afanas'ev and Stesmans, 2000)."], "this_stack": {"electron_barrier_ev": 4.081, "hole_barrier_ev": 3.636, "r2scan_gap_at_one_k_point_ev": 0.719}, "mean_of_all_stacks": {"electron_barrier_ev": 4.062, "hole_barrier_ev": 3.655, "percent_with_a_gap": 100.0}, "partly_crystallised": false, "strongest_bragg_peak_of_the_cations": 0.121, "mean_atom_of_the_channel_faces": {"bonds_to_insulator_anions": 2.062, "bonds_to_insulator_cations": 0.0, "bonds_along_the_face": 0.0, "share_with_under_four_bonds": 0.0}, "largest_force_left_ev_angstrom": 0.121, "quench_ps": 15.0, "structure_from_learned_potential": {"lattice_angstrom": [[11.361, 0.0, 0.0], [0.0, 11.361, 0.0], [0.0, 0.0, 29.984]], "sites_fractional": [["Ge", 0.9728, 0.9765, 0.4863], ["Ge", 0.2509, 0.2455, 0.4848], ["Ge", 0.9992, 0.4989, 0.4632], ["Ge", 0.3011, 0.782, 0.4798], ["Ge", 0.5063, 0.9915, 0.4762], ["Ge", 0.7854, 0.2801, 0.4693], ["Ge", 0.5432, 0.5064, 0.4677], ["Ge", 0.753, 0.741, 0.4776], ["Ge", 0.1398, 0.3685, 0.4278], ["Ge", 0.383, 0.1306, 0.4324], ["Ge", 0.1347, 0.8847, 0.4359], ["Ge", 0.386, 0.6259, 0.4302], ["Ge", 0.643, 0.3744, 0.4182], ["Ge", 0.8889, 0.1193, 0.4305], ["Ge", 0.6309, 0.8706, 0.4285], ["Ge", 0.8829, 0.6421, 0.4232], ["Ge", 0.0058, 0.2492, 0.3807], ["Ge", 0.2535, 0.008, 0.3833], ["Ge", 0.0142, 0.7638, 0.3805], ["Ge", 0.2555, 0.5036, 0.3815], ["Ge", 0.5013, 0.2495, 0.38], ["Ge", 0.7534, 0.0023, 0.382], ["Ge", 0.5043, 0.7508, 0.38], ["Ge", 0.7621, 0.5111, 0.3763], ["Ge", 0.125, 0.125, 0.3315], ["Ge", 0.375, 0.375, 0.3315], ["Ge", 0.125, 0.625, 0.3315], ["Ge", 0.375, 0.875, 0.3315], ["Ge", 0.625, 0.125, 0.3315], ["Ge", 0.875, 0.375, 0.3315], ["Ge", 0.625, 0.625, 0.3315], ["Ge", 0.875, 0.875, 0.3315], ["Ge", 0.0, 0.0, 0.2842], ["Ge", 0.25, 0.25, 0.2842], ["Ge", 0.0, 0.5, 0.2842], ["Ge", 0.25, 0.75, 0.2842], ["Ge", 0.5, 0.0, 0.2842], ["Ge", 0.75, 0.25, 0.2842], ["Ge", 0.5, 0.5, 0.2842], ["Ge", 0.75, 0.75, 0.2842], ["Ge", 0.125, 0.375, 0.2368], ["Ge", 0.375, 0.125, 0.2368], ["Ge", 0.125, 0.875, 0.2368], ["Ge", 0.375, 0.625, 0.2368], ["Ge", 0.625, 0.375, 0.2368], ["Ge", 0.875, 0.125, 0.2368], ["Ge", 0.625, 0.875, 0.2368], ["Ge", 0.875, 0.625, 0.2368], ["Ge", 0.0, 0.25, 0.1894], ["Ge", 0.25, 0.0, 0.1894], ["Ge", 0.0, 0.75, 0.1894], ["Ge", 0.25, 0.5, 0.1894], ["Ge", 0.5, 0.25, 0.1894], ["Ge", 0.75, 0.0, 0.1894], ["Ge", 0.5, 0.75, 0.1894], ["Ge", 0.75, 0.5, 0.1894], ["Ge", 0.125, 0.125, 0.1421], ["Ge", 0.375, 0.375, 0.1421], ["Ge", 0.125, 0.625, 0.1421], ["Ge", 0.375, 0.875, 0.1421], ["Ge", 0.625, 0.125, 0.1421], ["Ge", 0.875, 0.375, 0.1421], ["Ge", 0.625, 0.625, 0.1421], ["Ge", 0.875, 0.875, 0.1421], ["Ge", 0.9999, 0.999, 0.095], ["Ge", 0.2452, 0.2584, 0.0953], ["Ge", 0.9974, 0.4991, 0.0927], ["Ge", 0.2576, 0.7469, 0.095], ["Ge", 0.4937, 0.0046, 0.0945], ["Ge", 0.7579, 0.2494, 0.0965], ["Ge", 0.5045, 0.4971, 0.0927], ["Ge", 0.7474, 0.7554, 0.0954], ["Ge", 0.1185, 0.3681, 0.0434], ["Ge", 0.3794, 0.1467, 0.0497], ["Ge", 0.1357, 0.8804, 0.0519], ["Ge", 0.3835, 0.6276, 0.0452], ["Ge", 0.654, 0.3838, 0.0491], ["Ge", 0.8781, 0.1269, 0.0481], ["Ge", 0.6138, 0.8734, 0.0491], ["Ge", 0.8811, 0.6419, 0.0491], ["Ge", 0.0172, 0.2117, 0.9926], ["Ge", 0.2469, 0.0206, 0.0084], ["Ge", 0.0284, 0.7473, 0.0039], ["Ge", 0.2294, 0.5222, 0.0045], ["Ge", 0.5388, 0.248, 0.006], ["Ge", 0.738, 0.0067, 0.0081], ["Ge", 0.531, 0.7284, 0.996], ["Ge", 0.7593, 0.5291, 0.9995], ["Be", 0.467, 0.5501, 0.7001], ["O", 0.5093, 0.6805, 0.8569], ["O", 0.3053, 0.6032, 0.8298], ["Be", 0.7858, 0.4839, 0.8124], ["Be", 0.435, 0.1983, 0.7222], ["O", 0.731, 0.0601, 0.907], ["O", 0.8349, 0.9194, 0.9786], ["O", 0.4794, 0.2013, 0.7723], ["O", 0.2189, 0.9806, 0.9069], ["Be", 0.7288, 0.0603, 0.7963], ["O", 0.5432, 0.5682, 0.7459], ["O", 0.7335, 0.0896, 0.5872], ["Be", 0.0536, 0.7027, 0.9103], ["Be", 0.0021, 0.3586, 0.6983], ["Be", 0.9162, 0.2787, 0.8351], ["O", 0.854, 0.8073, 0.7592], ["Be", 0.7031, 0.7011, 0.6927], ["O", 0.4898, 0.4596, 0.8837], ["O", 0.6136, 0.8716, 0.8683], ["O", 0.3726, 0.6825, 0.701], ["O", 0.4363, 0.9954, 0.8164], ["O", 0.8746, 0.4145, 0.484], ["Be", 0.9416, 0.5168, 0.9217], ["Be", 0.6249, 0.0413, 0.564], ["O", 0.069, 0.9012, 0.7601], ["O", 0.17, 0.5551, 0.6685], ["O", 0.4976, 0.3615, 0.9654], ["O", 0.7379, 0.4795, 0.5634], ["O", 0.6353, 0.6146, 0.9848], ["O", 0.6578, 0.9642, 0.7671], ["O", 0.1349, 0.0135, 0.6933], ["O", 0.8875, 0.2872, 0.714], ["O", 0.6233, 0.121, 0.9815], ["Be", 0.4461, 0.878, 0.5934], ["Be", 0.5347, 0.9847, 0.8582], ["O", 0.2504, 0.3288, 0.6352], ["O", 0.9149, 0.0315, 0.7306], ["Be", 0.1828, 0.5839, 0.7978], ["O", 0.7596, 0.1527, 0.6748], ["Be", 0.7077, 0.4728, 0.7079], ["Be", 0.9346, 0.9055, 0.7464], ["O", 0.3826, 0.4289, 0.7076], ["O", 0.7557, 0.2837, 0.5276], ["O", 0.4729, 0.0423, 0.9041], ["Be", 0.0769, 0.827, 0.8036], ["Be", 0.1901, 0.9389, 0.8562], ["Be", 0.6318, 0.114, 0.6779], ["Be", 0.8199, 0.7072, 0.8901], ["O", 0.6724, 0.3808, 0.7472], ["Be", 0.8048, 0.6815, 0.7708], ["Be", 0.3809, 0.7812, 0.7365], ["Be", 0.4268, 0.3826, 0.5422], ["O", 0.6864, 0.7332, 0.7962], ["O", 0.9668, 0.0172, 0.9085], ["O", 0.5363, 0.4021, 0.5135], ["Be", 0.1156, 0.6794, 0.5256], ["Be", 0.9993, 0.6073, 0.833], ["O", 0.3141, 0.8787, 0.589], ["Be", 0.0524, 0.046, 0.738], ["O", 0.4196, 0.4224, 0.7979], ["Be", 0.3409, 0.0861, 0.8318], ["O", 0.0327, 0.7776, 0.5343], ["Be", 0.836, 0.1401, 0.7196], ["Be", 0.2141, 0.5981, 0.6179], ["O", 0.1226, 0.0916, 0.975], ["Be", 0.053, 0.0022, 0.6503], ["Be", 0.2875, 0.3996, 0.59], ["Be", 0.6275, 0.9094, 0.7215], ["Be", 0.7397, 0.936, 0.8754], ["Be", 0.1743, 0.8772, 0.7243], ["Be", 0.0545, 0.8076, 0.5865], ["O", 0.8126, 0.9644, 0.8272], ["Be", 0.8579, 0.746, 0.6322], ["O", 0.1736, 0.4849, 0.589], ["Be", 0.696, 0.1691, 0.8694], ["Be", 0.9091, 0.5915, 0.6997], ["Be", 0.2005, 0.2093, 0.6149], ["Be", 0.8021, 0.3067, 0.7575], ["O", 0.5516, 0.2046, 0.6986], ["Be", 0.2315, 0.9727, 0.6056], ["O", 0.0999, 0.9353, 0.6066], ["O", 0.6434, 0.6089, 0.4903], ["O", 0.6306, 0.3103, 0.5922], ["Be", 0.6334, 0.7416, 0.8424], ["O", 0.0492, 0.2788, 0.8524], ["Be", 0.3734, 0.4811, 0.8463], ["Be", 0.1375, 0.4285, 0.6383], ["O", 0.871, 0.3722, 0.7987], ["O", 0.8555, 0.8761, 0.4976], ["O", 0.5036, 0.7797, 0.9436], ["O", 0.9801, 0.036, 0.5419], ["Be", 0.5306, 0.0839, 0.795], ["O", 0.5912, 0.0653, 0.5145], ["Be", 0.75, 0.8666, 0.7877], ["O", 0.5866, 0.2331, 0.9021], ["O", 0.092, 0.1581, 0.7616], ["Be", 0.5716, 0.7054, 0.7608], ["O", 0.8801, 0.5862, 0.8022], ["Be", 0.8464, 0.4095, 0.5398], ["Be", 0.5682, 0.7519, 0.9008], ["Be", 0.3586, 0.8822, 0.7958], ["O", 0.0566, 0.8891, 0.8482], ["Be", 0.1347, 0.4917, 0.7178], ["O", 0.8495, 0.2564, 0.6141], ["Be", 0.45, 0.1805, 0.8954], ["Be", 0.6993, 0.4146, 0.6129], ["O", 0.8297, 0.2123, 0.8645], ["Be", 0.1018, 0.0265, 0.9256], ["Be", 0.9776, 0.3075, 0.6038], ["Be", 0.5799, 0.4676, 0.7795], ["O", 0.308, 0.3189, 0.533], ["O", 0.522, 0.5865, 0.6532], ["O", 0.6057, 0.9819, 0.6798], ["O", 0.8371, 0.4926, 0.9518], ["O", 0.9424, 0.6313, 0.8878], ["Be", 0.5724, 0.9178, 0.6382], ["O", 0.3007, 0.1957, 0.71], ["O", 0.2744, 0.4666, 0.9518], ["Be", 0.9564, 0.9705, 0.591], ["O", 0.1553, 0.7585, 0.6986], ["Be", 0.3034, 0.2893, 0.8795], ["Be", 0.8221, 0.1148, 0.628], ["O", 0.1512, 0.3546, 0.7143], ["O", 0.0169, 0.3769, 0.6477], ["Be", 0.4237, 0.6961, 0.652], ["Be", 0.7385, 0.2244, 0.5804], ["O", 0.2498, 0.4096, 0.8679], ["O", 0.6234, 0.0961, 0.8332], ["O", 0.7276, 0.7236, 0.6429], ["O", 0.5734, 0.6349, 0.5765], ["O", 0.3027, 0.8881, 0.746], ["Be", 0.8927, 0.7914, 0.5423], ["Be", 0.5855, 0.5563, 0.8638], ["O", 0.0117, 0.7959, 0.9474], ["Be", 0.243, 0.0937, 0.6803], ["O", 0.9586, 0.2321, 0.9377], ["Be", 0.386, 0.2851, 0.8016], ["O", 0.1466, 0.1453, 0.5039], ["O", 0.6139, 0.7755, 0.7181], ["O", 0.9322, 0.0379, 0.6349], ["O", 0.286, 0.8254, 0.8391], ["Be", 0.0702, 0.4734, 0.5554], ["Be", 0.0726, 0.1399, 0.5467], ["O", 0.2496, 0.7108, 0.5293], ["O", 0.0749, 0.5527, 0.5124], ["Be", 0.9076, 0.896, 0.9356], ["O", 0.3542, 0.9576, 0.9758], ["O", 0.4481, 0.7643, 0.7814], ["Be", 0.6096, 0.1032, 0.9287], ["O", 0.2136, 0.0588, 0.8282], ["O", 0.5406, 0.9712, 0.5926], ["O", 0.6563, 0.4938, 0.8234], ["Be", 0.2717, 0.7498, 0.5829], ["Be", 0.1825, 0.5012, 0.9071], ["Be", 0.366, 0.366, 0.9485], ["Be", 0.9325, 0.9322, 0.8607], ["O", 0.9478, 0.6805, 0.6639], ["O", 0.9915, 0.501, 0.7269], ["O", 0.1695, 0.6444, 0.8978], ["O", 0.3448, 0.2487, 0.9249], ["O", 0.7425, 0.1778, 0.7629], ["Be", 0.0245, 0.3152, 0.9028], ["O", 0.4117, 0.4476, 0.5849], ["O", 0.6917, 0.6665, 0.8865], ["Be", 0.2184, 0.702, 0.853], ["Be", 0.4008, 0.7065, 0.8264], ["O", 0.0534, 0.4413, 0.9166], ["Be", 0.5427, 0.3619, 0.9128], ["O", 0.1153, 0.6213, 0.99], ["Be", 0.1855, 0.2498, 0.7456], ["Be", 0.8073, 0.2917, 0.6649], ["O", 0.7773, 0.6006, 0.72], ["O", 0.9093, 0.8306, 0.5945], ["O", 0.9663, 0.3972, 0.5623], ["O", 0.2337, 0.2847, 0.7955], ["O", 0.3838, 0.2108, 0.8488], ["Be", 0.8729, 0.1278, 0.9053], ["O", 0.0791, 0.4859, 0.8127], ["O", 0.1362, 0.7123, 0.6084], ["Be", 0.1531, 0.1637, 0.8065], ["Be", 0.465, 0.5667, 0.5998], ["Be", 0.9656, 0.4787, 0.7794], ["Be", 0.3504, 0.4736, 0.7548], ["O", 0.8415, 0.8432, 0.8926], ["O", 0.7864, 0.7029, 0.5346], ["Be", 0.0853, 0.6977, 0.6604], ["Be", 0.6181, 0.247, 0.7425], ["O", 0.2609, 0.0926, 0.6293], ["Be", 0.6825, 0.6061, 0.5469], ["O", 0.4083, 0.8821, 0.501], ["Be", 0.2883, 0.3384, 0.6871], ["O", 0.3422, 0.6514, 0.6109], ["O", 0.23, 0.5563, 0.7498], ["Be", 0.6019, 0.6907, 0.6228], ["Be", 0.1478, 0.3705, 0.8301], ["O", 0.1017, 0.6938, 0.8138], ["O", 0.0866, 0.2125, 0.5887], ["Be", 0.6464, 0.3723, 0.5464], ["Be", 0.2383, 0.6497, 0.7052], ["O", 0.7377, 0.4174, 0.6625], ["Be", 0.3494, 0.9829, 0.9262], ["O", 0.5018, 0.8005, 0.6333]]}, "structure_after_r2scan": {"lattice_angstrom": [[11.361, 0.0, 0.0], [0.0, 11.361, 0.0], [0.0, 0.0, 29.984]], "sites_fractional": [["Ge", 0.9605, 0.9649, 0.4825], ["Ge", 0.236, 0.2375, 0.4813], ["Ge", 0.9863, 0.4909, 0.4604], ["Ge", 0.2873, 0.7741, 0.4762], ["Ge", 0.4924, 0.9842, 0.4722], ["Ge", 0.7736, 0.273, 0.4653], ["Ge", 0.5294, 0.4982, 0.4643], ["Ge", 0.7391, 0.7301, 0.4735], ["Ge", 0.1305, 0.365, 0.4262], ["Ge", 0.372, 0.1256, 0.4308], ["Ge", 0.1247, 0.8784, 0.4347], ["Ge", 0.3757, 0.6205, 0.4283], ["Ge", 0.6324, 0.3688, 0.4161], ["Ge", 0.8811, 0.1134, 0.4293], ["Ge", 0.6219, 0.8657, 0.4267], ["Ge", 0.8743, 0.6357, 0.4214], ["Ge", 0.9998, 0.2438, 0.3795], ["Ge", 0.2463, 0.0019, 0.3819], ["Ge", 0.0081, 0.7582, 0.3793], ["Ge", 0.249, 0.4986, 0.3796], ["Ge", 0.4937, 0.2432, 0.3782], ["Ge", 0.7475, 0.997, 0.3805], ["Ge", 0.4983, 0.7452, 0.3786], ["Ge", 0.7556, 0.5043, 0.3752], ["Ge", 0.125, 0.125, 0.3315], ["Ge", 0.375, 0.375, 0.3315], ["Ge", 0.125, 0.625, 0.3315], ["Ge", 0.375, 0.875, 0.3315], ["Ge", 0.625, 0.125, 0.3315], ["Ge", 0.875, 0.375, 0.3315], ["Ge", 0.625, 0.625, 0.3315], ["Ge", 0.875, 0.875, 0.3315], ["Ge", 0.0, 0.0, 0.2842], ["Ge", 0.25, 0.25, 0.2842], ["Ge", 0.0, 0.5, 0.2842], ["Ge", 0.25, 0.75, 0.2842], ["Ge", 0.5, 0.0, 0.2842], ["Ge", 0.75, 0.25, 0.2842], ["Ge", 0.5, 0.5, 0.2842], ["Ge", 0.75, 0.75, 0.2842], ["Ge", 0.125, 0.375, 0.2368], ["Ge", 0.375, 0.125, 0.2368], ["Ge", 0.125, 0.875, 0.2368], ["Ge", 0.375, 0.625, 0.2368], ["Ge", 0.625, 0.375, 0.2368], ["Ge", 0.875, 0.125, 0.2368], ["Ge", 0.625, 0.875, 0.2368], ["Ge", 0.875, 0.625, 0.2368], ["Ge", 0.0, 0.25, 0.1894], ["Ge", 0.25, 0.0, 0.1894], ["Ge", 0.0, 0.75, 0.1894], ["Ge", 0.25, 0.5, 0.1894], ["Ge", 0.5, 0.25, 0.1894], ["Ge", 0.75, 0.0, 0.1894], ["Ge", 0.5, 0.75, 0.1894], ["Ge", 0.75, 0.5, 0.1894], ["Ge", 0.125, 0.125, 0.1421], ["Ge", 0.375, 0.375, 0.1421], ["Ge", 0.125, 0.625, 0.1421], ["Ge", 0.375, 0.875, 0.1421], ["Ge", 0.625, 0.125, 0.1421], ["Ge", 0.875, 0.375, 0.1421], ["Ge", 0.625, 0.625, 0.1421], ["Ge", 0.875, 0.875, 0.1421], ["Ge", 0.9994, 0.9991, 0.0952], ["Ge", 0.2427, 0.2589, 0.0949], ["Ge", 0.9954, 0.4992, 0.0925], ["Ge", 0.2539, 0.7484, 0.0941], ["Ge", 0.4911, 0.0045, 0.0942], ["Ge", 0.7546, 0.252, 0.0962], ["Ge", 0.501, 0.4995, 0.0931], ["Ge", 0.7444, 0.7564, 0.0947], ["Ge", 0.1111, 0.3644, 0.0417], ["Ge", 0.371, 0.1423, 0.0483], ["Ge", 0.1287, 0.8785, 0.0491], ["Ge", 0.3754, 0.6235, 0.0439], ["Ge", 0.6457, 0.3846, 0.0487], ["Ge", 0.8735, 0.1249, 0.0487], ["Ge", 0.6044, 0.8692, 0.0474], ["Ge", 0.8751, 0.6383, 0.0479], ["Ge", 0.0052, 0.2057, 0.9903], ["Ge", 0.2381, 0.0198, 0.005], ["Ge", 0.0207, 0.7422, 0.0015], ["Ge", 0.2199, 0.5182, 0.0026], ["Ge", 0.5282, 0.2495, 0.0066], ["Ge", 0.7345, 0.0023, 0.0102], ["Ge", 0.5195, 0.7227, 0.994], ["Ge", 0.7497, 0.5266, 0.9986], ["Be", 0.4494, 0.5342, 0.696], ["O", 0.4888, 0.6687, 0.8529], ["O", 0.2845, 0.5937, 0.8257], ["Be", 0.7654, 0.4704, 0.8086], ["Be", 0.4166, 0.1908, 0.718], ["O", 0.7166, 0.053, 0.9044], ["O", 0.823, 0.9176, 0.9767], ["O", 0.4619, 0.2014, 0.768], ["O", 0.1853, 0.951, 0.9064], ["Be", 0.7065, 0.0453, 0.7908], ["O", 0.5226, 0.5552, 0.7418], ["O", 0.7164, 0.0782, 0.5829], ["Be", 0.0351, 0.6951, 0.9068], ["Be", 0.9838, 0.3443, 0.6942], ["Be", 0.8976, 0.2704, 0.8325], ["O", 0.8391, 0.7911, 0.7562], ["Be", 0.6842, 0.6869, 0.6882], ["O", 0.4723, 0.4475, 0.8806], ["O", 0.592, 0.8615, 0.8648], ["O", 0.3519, 0.6695, 0.6967], ["O", 0.4174, 0.9863, 0.8078], ["O", 0.8597, 0.4083, 0.48], ["Be", 0.9248, 0.5106, 0.9192], ["Be", 0.6079, 0.0295, 0.56], ["O", 0.0505, 0.8869, 0.7554], ["O", 0.1515, 0.5404, 0.6641], ["O", 0.4839, 0.3541, 0.9632], ["O", 0.7232, 0.4691, 0.5593], ["O", 0.6279, 0.6138, 0.9834], ["O", 0.6506, 0.9459, 0.7612], ["O", 0.1157, 0.0007, 0.689], ["O", 0.8698, 0.2733, 0.7101], ["O", 0.6242, 0.1288, 0.9827], ["Be", 0.4288, 0.8642, 0.5897], ["Be", 0.5096, 0.9683, 0.8511], ["O", 0.2329, 0.3145, 0.6316], ["O", 0.897, 0.0179, 0.7266], ["Be", 0.1617, 0.5722, 0.7937], ["O", 0.7415, 0.139, 0.6707], ["Be", 0.6905, 0.4584, 0.704], ["Be", 0.9156, 0.8916, 0.7425], ["O", 0.3628, 0.4151, 0.7041], ["O", 0.742, 0.274, 0.5234], ["O", 0.4124, 0.0256, 0.8883], ["Be", 0.0555, 0.8144, 0.7992], ["Be", 0.1661, 0.925, 0.854], ["Be", 0.6134, 0.0998, 0.6741], ["Be", 0.7998, 0.6967, 0.8878], ["O", 0.654, 0.3683, 0.7431], ["Be", 0.7853, 0.6673, 0.7672], ["Be", 0.361, 0.768, 0.7321], ["Be", 0.4144, 0.3681, 0.5394], ["O", 0.6667, 0.7202, 0.7924], ["O", 0.9475, 0.0078, 0.9054], ["O", 0.5215, 0.3921, 0.5096], ["Be", 0.1003, 0.6708, 0.5223], ["Be", 0.9788, 0.5958, 0.8293], ["O", 0.2969, 0.8659, 0.5846], ["Be", 0.0352, 0.0305, 0.7344], ["O", 0.3983, 0.4148, 0.7944], ["Be", 0.3329, 0.065, 0.8411], ["O", 0.0173, 0.7705, 0.5293], ["Be", 0.8169, 0.1253, 0.7158], ["Be", 0.1967, 0.5835, 0.6135], ["O", 0.108, 0.0861, 0.9719], ["Be", 0.0345, 0.9892, 0.6463], ["Be", 0.2717, 0.3842, 0.586], ["Be", 0.6109, 0.8948, 0.7169], ["Be", 0.7187, 0.9236, 0.8724], ["Be", 0.154, 0.8619, 0.7192], ["Be", 0.0371, 0.7955, 0.5821], ["O", 0.7921, 0.9519, 0.8248], ["Be", 0.8394, 0.7324, 0.6274], ["O", 0.158, 0.4696, 0.585], ["Be", 0.6793, 0.1524, 0.8643], ["Be", 0.8895, 0.577, 0.6953], ["Be", 0.1834, 0.1952, 0.6113], ["Be", 0.7834, 0.2929, 0.7537], ["O", 0.5333, 0.1909, 0.6944], ["Be", 0.2139, 0.9585, 0.6022], ["O", 0.0826, 0.9213, 0.6029], ["O", 0.6303, 0.6002, 0.4866], ["O", 0.6136, 0.2996, 0.5872], ["Be", 0.6134, 0.7295, 0.8387], ["O", 0.0264, 0.2756, 0.8515], ["Be", 0.3518, 0.4723, 0.8424], ["Be", 0.1209, 0.4139, 0.6343], ["O", 0.8512, 0.3592, 0.7947], ["O", 0.8404, 0.8676, 0.493], ["O", 0.4853, 0.7666, 0.941], ["O", 0.9658, 0.025, 0.5379], ["Be", 0.4996, 0.09, 0.7941], ["O", 0.5751, 0.0585, 0.5111], ["Be", 0.7337, 0.8515, 0.7837], ["O", 0.5677, 0.218, 0.9007], ["O", 0.0809, 0.1377, 0.7595], ["Be", 0.5519, 0.6925, 0.7565], ["O", 0.8594, 0.5726, 0.7985], ["Be", 0.8313, 0.3992, 0.536], ["Be", 0.5484, 0.7387, 0.8977], ["Be", 0.3363, 0.8752, 0.7903], ["O", 0.0332, 0.8782, 0.8431], ["Be", 0.1148, 0.4781, 0.7144], ["O", 0.8318, 0.2443, 0.6101], ["Be", 0.4298, 0.1669, 0.8934], ["Be", 0.6825, 0.4022, 0.609], ["O", 0.8105, 0.202, 0.861], ["Be", 0.0783, 0.0139, 0.9243], ["Be", 0.9604, 0.2942, 0.5999], ["Be", 0.5579, 0.4556, 0.7759], ["O", 0.295, 0.3041, 0.5305], ["O", 0.5036, 0.5728, 0.6492], ["O", 0.588, 0.9677, 0.6751], ["O", 0.8203, 0.4877, 0.9494], ["O", 0.9232, 0.6225, 0.8842], ["Be", 0.5561, 0.9023, 0.6338], ["O", 0.2827, 0.1828, 0.7061], ["O", 0.2608, 0.4606, 0.9493], ["Be", 0.9403, 0.9594, 0.5867], ["O", 0.1342, 0.7444, 0.6929], ["Be", 0.2893, 0.2825, 0.8766], ["Be", 0.8043, 0.1021, 0.6239], ["O", 0.1306, 0.3402, 0.7112], ["O", 0.9999, 0.3634, 0.6437], ["Be", 0.4046, 0.6822, 0.6482], ["Be", 0.7216, 0.2129, 0.5762], ["O", 0.2311, 0.4008, 0.865], ["O", 0.6019, 0.0843, 0.8287], ["O", 0.7086, 0.7119, 0.6384], ["O", 0.5562, 0.6218, 0.5723], ["O", 0.2816, 0.8743, 0.7407], ["Be", 0.8769, 0.7826, 0.5378], ["Be", 0.565, 0.5434, 0.8599], ["O", 0.9923, 0.7853, 0.9447], ["Be", 0.2256, 0.0797, 0.677], ["O", 0.9417, 0.2246, 0.9357], ["Be", 0.3653, 0.2772, 0.7987], ["O", 0.1265, 0.1401, 0.4986], ["O", 0.5953, 0.7608, 0.7135], ["O", 0.9148, 0.0261, 0.6304], ["O", 0.265, 0.8162, 0.8344], ["Be", 0.0542, 0.4613, 0.5519], ["Be", 0.0554, 0.1305, 0.542], ["O", 0.2348, 0.7005, 0.5251], ["O", 0.0583, 0.5441, 0.5102], ["Be", 0.8892, 0.8868, 0.9331], ["O", 0.3418, 0.9613, 0.9699], ["O", 0.4283, 0.7521, 0.7769], ["Be", 0.6293, 0.1244, 0.932], ["O", 0.2019, 0.0487, 0.8313], ["O", 0.5265, 0.9534, 0.5875], ["O", 0.6358, 0.4811, 0.8194], ["Be", 0.2548, 0.7365, 0.5787], ["Be", 0.1659, 0.4944, 0.905], ["Be", 0.3503, 0.3582, 0.9469], ["Be", 0.9108, 0.9212, 0.857], ["O", 0.928, 0.6629, 0.6582], ["O", 0.9719, 0.4886, 0.723], ["O", 0.1506, 0.6365, 0.8938], ["O", 0.3299, 0.2419, 0.9223], ["O", 0.7228, 0.1643, 0.7586], ["Be", 0.0067, 0.3102, 0.9014], ["O", 0.3957, 0.4336, 0.5817], ["O", 0.6717, 0.6564, 0.8828], ["Be", 0.1988, 0.6919, 0.8488], ["Be", 0.3808, 0.6966, 0.822], ["O", 0.037, 0.4358, 0.9156], ["Be", 0.5233, 0.3507, 0.9104], ["O", 0.1101, 0.6199, 0.9868], ["Be", 0.1664, 0.2366, 0.7428], ["Be", 0.7893, 0.2777, 0.6611], ["O", 0.758, 0.5869, 0.7155], ["O", 0.8923, 0.8184, 0.5901], ["O", 0.9509, 0.3838, 0.558], ["O", 0.2151, 0.272, 0.7927], ["O", 0.371, 0.2069, 0.8456], ["Be", 0.8593, 0.1197, 0.9016], ["O", 0.0596, 0.4738, 0.8086], ["O", 0.1169, 0.6964, 0.6028], ["Be", 0.1501, 0.1435, 0.8025], ["Be", 0.4487, 0.5523, 0.5961], ["Be", 0.9461, 0.4658, 0.7756], ["Be", 0.3307, 0.4637, 0.7508], ["O", 0.82, 0.833, 0.8911], ["O", 0.7715, 0.6937, 0.5308], ["Be", 0.0649, 0.6814, 0.6553], ["Be", 0.5986, 0.2355, 0.7385], ["O", 0.2432, 0.0782, 0.6257], ["Be", 0.6674, 0.5959, 0.5433], ["O", 0.3945, 0.8744, 0.4963], ["Be", 0.2687, 0.324, 0.6836], ["O", 0.324, 0.6379, 0.6067], ["O", 0.2096, 0.5445, 0.7457], ["Be", 0.5833, 0.6772, 0.6187], ["Be", 0.1269, 0.3589, 0.8278], ["O", 0.0805, 0.6821, 0.8096], ["O", 0.0704, 0.1999, 0.5847], ["Be", 0.6324, 0.3622, 0.542], ["Be", 0.218, 0.6365, 0.7006], ["O", 0.7203, 0.4036, 0.6585], ["Be", 0.3161, 0.9648, 0.9203], ["O", 0.4828, 0.7863, 0.6295]]}, "definitions": "The barrier for holes is the channel's valence edge less the insulator's, and that for electrons is the insulator's conduction edge less the channel's. By our own rule, the glass's valence edge passes over one filled level for every 20 anions, which in oxides usually puts it 0.2 to 0.7 eV under the highest, and with nitrogen can put it further. Its conduction edge passes over up to as many empty levels that are spread over fewer than ten atoms.", "run_times": ["r²SCAN and HSE06 on the channel's crystal in our DFT code (8 atoms): 44 s on 16 vCPUs (Intel Xeon).", "melt, quench and vibrations of the glass with PET-MAD, 6 runs (152 atoms): 3,662 to 5,825 s each on 4 vCPUs (AMD EPYC).", "r²SCAN relaxation of the glass in our DFT code, 6 runs (152 atoms): 61 to 230 s each on 16 vCPUs (AMD EPYC, Intel Xeon).", "levels of the glass in our DFT code, once with HSE06 and twice with dielectric-dependent PBE0, 6 runs (152 atoms): 126 to 235 s each on 16 vCPUs (AMD EPYC, Intel Xeon).", "melt and quench of the insulator on the channel with PET-MAD, 10 runs (290 atoms): 648 to 2,577 s each on 16 vCPUs (AMD EPYC, Intel Xeon).", "r²SCAN relaxation of the stack in our DFT code, 10 runs (290 atoms): 181 to 638 s each on 16 vCPUs (AMD EPYC, Intel Xeon)."]}